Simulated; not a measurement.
{"formula": "Ba2SiO4", "space_group": "Pnma", "property": "point defect", "of": {"defect": "Pm on Ba's site", "site": ["Ba", "4c", 0.0086, 0.25, 0.1943]}, "method": {"name": "HSE06 supercell at one k-point, with the atoms relaxed from where r²SCAN left them after a search in PBEsol, and corrected for its size, with r²SCAN's changes of energy in a larger supercell of 112 atoms, with the 4f electrons of Pm held in the core, as many as Pm³⁺ has", "program": "VASP 6.6.1, with our DFT code for the band gap and the permittivities, and pydefect 0.10.1 for the correction", "known_error": "This sort of defect wasn't checked systematically, but donors' levels deeper than 0.1 eV were 0.3 eV from measured ones on average, and anion vacancies' 0.5 eV; any level at which the 4f shell of Pm gains or loses an electron is missing, and so is any charge that needs one; those tests had no larger supercell and no relaxation in the hybrid."}, "notes": ["The 4f electrons of Pm are held in the core, so any band edge, level or trapping that they would bring is left out.", "Only the nearest neighbours are listed, so longer bonds may be left out. An element's sites are numbered in the order in which the structure lists them.", "The remaining notes are on the crystal's structure and ground state.", "The gap in r²SCAN is typically 20 to 30% too narrow, by our tests."], "caution": "Some of these results are doubtful; see the notes after them.", "structure": {"cell": {"a": 7.521, "b": 5.802, "c": 10.257}, "sites": [["Ba", "4c", 0.0086, 0.25, 0.1943], ["Ba", "4c", 0.3389, 0.25, 0.9155], ["Si", "4c", 0.272, 0.25, 0.5794], ["O", "4c", 0.1941, 0.25, 0.4291], ["O", "4c", 0.4885, 0.25, 0.584], ["O", "8d", 0.1929, 0.0189, 0.6498]], "relaxed_in": "r²SCAN", "starting_structure": "a calculated one from the Materials Project"}, "values": {"host_band_gap_eV": 6.42, "stable_charges": null, "transition_levels": [{"charges": "+1/0", "above_valence_band_eV": 5.79, "below_conduction_band_eV": 0.63}, {"charges": "0/-2", "above_valence_band_eV": null, "below_conduction_band_eV": null}, {"charges": "-2/-3", "above_valence_band_eV": 6.12, "below_conduction_band_eV": 0.3}], "capture_of_a_carrier": {"charge_before": 0, "captures": "hole", "zero_phonon_line_eV": 5.79, "relaxation_energy_eV": 1.26, "mean_phonon_energy_meV": 47, "huang_rhys_factor": null, "classical_barrier_to_nonradiative_capture_eV": 4.05, "emission_peak_if_radiative_eV": 4.52, "emission_width_at_300_K_eV": 0.68}}, "ground_state": {"method": "r²SCAN", "program": "our DFT code", "energy_above_hull_meV_per_atom": 0, "magnetic_order": "none"}, "notes_on_the_results": {"notes": ["Charges from +1 to −3 were calculated, in a supercell of 56 atoms whose images lie 9.5 Å apart. There, at one mean-value k-point, away from Γ, VASP relaxed 73 defect structures with PBEsol, and then, with r²SCAN, the best at each charge that the defect held. A relaxation stops, often at its first step in the second functional, once it is predicted to gain under 4 meV more in the first or 8 meV in the second, and that gain is counted. One that runs out of steps may have up to 50 meV left. The size correction (after Kumagai and Oba) uses a static permittivity of 12.5 to 18.2 by axis. Each of two sites of Ba had its own search through the charges. The numbers here are for the site Ba1, on which the defect costs least in r²SCAN, to within 0.05 eV, at a charge of 0.", "VASP then relaxed the perfect cell and six of the defect's structures in HSE06, on the same lattice. The perfect cell's atoms moved by up to 0.02 Å, which gained 0.01 eV, and the defect's structures were given the same moves beforehand. The valence-band top is the perfect cell's highest level, moved by r²SCAN's step from its k-point to the true top, and the gap of 6.4 eV is HSE06's by our DFT code.", "At a charge of −1 it was run only without spin, between two states that have spin. So a lower state there may have been missed, and the level that skips it isn't settled.", "With r²SCAN, VASP also relaxed the states that are stable or nearly so in a larger supercell, of 112 atoms whose images lie 12.7 Å apart, and corrected them likewise. That changed their energies by −0.04 eV at +1, −0.01 eV at 0, +0.08 eV at −1, +0.04 eV at −2 and +0.02 eV at −3. HSE06 wasn't run in that cell, and its energies at those charges are given the same changes.", "As the Fermi level rises through the gap, the defect's charge seems to go from +1 to 0, then −2, then −3. (+1/0) lies 5.79 eV above the valence-band top and 0.63 eV below the conduction-band bottom. (0/−2) isn't settled, and came out 5.98 eV above the valence-band top and 0.45 eV below the conduction-band bottom. It takes more than one electron at once, but there the charge −1 lies 0.03 eV higher, so near that a negative U isn't shown. (−2/−3) lies 6.12 eV above the valence-band top and 0.30 eV below the conduction-band bottom.", "Counting from the valence-band top, the study from r²SCAN's energies, in the same gap, has (+1/0) at 5.36 eV; (0/−3) unsettled at 6.21 eV. That study's energy at a charge of 0 isn't plain r²SCAN's, whose self-interaction tends to spread a carrier. The trapped electron's energy is taken from its orbital, as calculated in the same structure without that carrier. Not all of that study's levels are settled.", "At a charge of +1, it has 8 O at 2.41 to 3.30 Å, where Ba had 9 O at 2.67 to 3.12 Å (of which 1 O is now 3.33 Å away). At a charge of 0, with one unpaired electron and 61% of the atoms' spin on one Pm, it has 6 O at 2.35 to 2.54 Å, where Ba had 9 O at 2.67 to 3.12 Å (of which 3 O are now 3.38 to 3.83 Å away), and one O atom has moved 0.8 Å away from the defect's site. At a charge of −2, with one unpaired electron and 46% of the atoms' spin on one Pm, it has 6 O at 2.44 to 2.86 Å and 1 Si at 2.98 Å, where Ba had 9 O at 2.67 to 3.12 Å (of which 3 O are now 3.52 to 4.04 Å away), and lies 0.3 Å off the site, and one O atom has moved 1.2 Å away from the defect's site. At a charge of −3, it has 6 O at 2.45 to 2.94 Å and 1 Si at 2.91 Å, where Ba had 9 O at 2.67 to 3.12 Å (of which 3 O are now 3.56 to 4.02 Å away), and lies 0.3 Å off the site, and one O atom has moved 1.2 Å away from the defect's site.", "The defect's own relaxation in HSE06 gained 0.03 eV at +1, 0.03 eV at 0, 0.04 eV at −1, 0.03 eV at −2 and 0.04 eV at −3. With self-interaction taken out, the study in r²SCAN traps an electron 1.06 eV from the conduction-band bottom, at a charge of 0. Methods can differ by half an eV or more on such a carrier, even on one structure.", "At a charge of 0 the defect can capture a hole from the valence-band top, which frees 5.79 eV. The atoms then move, by 7.0 amu^½ Å in mass-weighted distance, and give 1.26 eV to phonons, so the emission peaks at 4.52 eV. Of that relaxation, 0.47 eV is the correction for the cell's size, mostly for the ions' polarisation beyond it. The motion and its forces are only those within the cell. By the forces that set off that motion, the phonons' mean energy is 47 meV, and so the Huang–Rhys factor is 27. That makes the band 0.57 eV wide at half its height in the cold, and 0.68 eV at 300 K. The two states' parabolas cross 4.1 eV up, which is the classical barrier to capture without light. Any error in HSE06's gap passes into these energies. Stiff modes rule the phonons' mean energy, and far softer ones the atoms' motion, so that Huang–Rhys factor can't be trusted. This isn't the light of a transition within Pm's own d or f shells, which wasn't calculated. In our one test, HSE06 put the emission of C in GaN 0.6 eV too low.", "The levels on the other site are only for information, and are from r²SCAN's energies in the first supercell, counted from HSE06's valence-band top. On Ba2 it costs 1.23 eV more in mid-gap, and has (+1/0) at 5.32 eV; (0/−1) at 5.82 eV.", "In the study in r²SCAN, the last electron at a charge of −3 is bound hardly more deeply, if at all, than one that traps itself in the perfect crystal, which gains perhaps 0.21 eV with its self-interaction avoided. So it may belong or pass to the host, and that charge may not be stable. HSE06 often makes so wide a gap too narrow, by a few tenths of an eV or, in the widest, by over 2 eV, so levels may lie further from one edge or both than is given, and one just inside the true gap may be missed."]}, "run_times": {"this_property": ["Our DFT code, r²SCAN single point (28 atoms, 24 k-points): 45 s on 4 vCPUs (AMD EPYC 7571).", "Our DFT code, HSE06 single point with band energies (28 atoms, 18 k-points, bands at 7 k-points): 2.0 min on 16 vCPUs (AMD EPYC 9R45).", "Our DFT code, r²SCAN single point with band energies (28 atoms, 54 k-points, bands at 4 k-points): 20 s on 4 vCPUs (Intel Xeon 6975P-C).", "Our DFT code, r²SCAN DFPT Γ-point phonons, permittivity and Born charges with their ground state (28 atoms, 24 k-points, further k-points of its own for the field's response): 4.1 min on 4 vCPUs (Intel Xeon 6975P-C).", "pydefect, finite-size charge corrections, 92 runs: 2 to 7 s each on 4 vCPUs, summing to 4.0 min.", "Its runs, timed or not, include those on the perfect crystal, and the semilocal search for the defect's structures."]}}